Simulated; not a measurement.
{"formula": "CsOH·3H2O", "space_group": "P2_1/c", "property": "point defect", "of": {"defect": "Sr on Cs's site"}, "method": {"name": "DD-RSH-CAM supercell at one k-point, with the atoms held where r²SCAN+rVV10 left them after a search in PBEsol, and corrected for its size", "program": "VASP 6.6.1, with our DFT code for the band gap and the permittivities, and pydefect 0.10.1 for the correction", "known_error": "Seventeen donors' levels were 0.19 eV from measured ones on average, but the six deeper than 0.1 eV were 0.4 off and the worst 1.7."}, "notes": ["Charges from +1 to −1 were calculated, in a supercell of 96 atoms whose images lie 10.4 Å apart. There, at one mean-value k-point, away from Γ, VASP relaxed eleven defect structures with PBEsol, and then, with r²SCAN+rVV10, the best at each charge that the defect held. A relaxation stops, often at its first step in the second functional, once it is predicted to gain under 4 meV more in the first or 8 meV in the second, and that gain is counted. One that runs out of steps may have up to 50 meV left. The size correction (after Kumagai and Oba) uses a static permittivity of 6.7 to 7.7 by axis.", "Only the nearest neighbours are listed, so longer bonds may be left out.", "In our tests on nine oxides of Zn, Cd or main-group metals, DD-RSH-CAM's gap was always wider than the measured one, by 0.7 eV on average. So this gap may be too wide, and levels may lie nearer one edge or both than is given.", "The remaining notes are on the crystal's structure and ground state.", "The gap in r²SCAN+rVV10 is typically 20 to 30% too narrow, by our tests."], "caution": "Some of these results are doubtful; see the notes after them.", "values": {"host_band_gap_eV": 9.53, "stable_charges": [1, 0, -1], "transition_levels": [{"charges": "+1/0", "above_valence_band_eV": 8.5, "below_conduction_band_eV": 1.03}, {"charges": "0/-1", "above_valence_band_eV": 9.02, "below_conduction_band_eV": 0.51}]}, "structure": {"cell": {"a": 8.597, "b": 5.923, "c": 12.125, "beta": 127.78}, "sites": [["Cs", "4e", 0.1822, 0.1578, 0.2428], ["O", "4e", 0.002, 0.7067, 0.0973], ["O", "4e", 0.2696, 0.6281, 0.4361], ["O", "4e", 0.3042, 0.5345, 0.111], ["O", "4e", 0.4957, 0.1831, 0.1369], ["H", "4e", 0.1129, 0.1207, 0.4807], ["H", "4e", 0.1152, 0.6448, 0.1048], ["H", "4e", 0.3013, 0.6491, 0.0518], ["H", "4e", 0.3419, 0.5129, 0.5102], ["H", "4e", 0.3532, 0.6577, 0.4073], ["H", "4e", 0.4294, 0.6295, 0.263], ["H", "4e", 0.4235, 0.1724, 0.6268]], "relaxed_in": "r²SCAN+rVV10", "starting_structure": "a measured one from the Crystallography Open Database"}, "ground_state": {"method": "r²SCAN+rVV10", "program": "our DFT code", "energy_above_hull_meV_per_atom": 0, "magnetic_order": "none"}, "notes_on_the_results": {"notes": ["VASP then ran DD-RSH-CAM on three of the defect's structures and on the perfect cell, with the atoms held. Those are the states that were stable in r²SCAN or might become so, and the hybrid hasn't tested any other charge. The valence-band top is the perfect cell's highest level, moved by r²SCAN's step from its k-point to the true top, and the gap of 9.5 eV is DD-RSH-CAM's by our DFT code. DD-RSH-CAM's share of exact exchange falls from 100% at short range to 43% at long range, which is the inverse of the crystal's electronic permittivity, and is half way between at 0.4 Å.", "As the Fermi level rises through the gap, the defect's charge goes from +1 to 0, then −1. (+1/0) lies 8.50 eV above the valence-band top and 1.03 eV below the conduction-band bottom. (0/−1) lies 9.02 eV above the valence-band top and 0.51 eV below the conduction-band bottom.", "Counting from the valence-band top, the study from r²SCAN+rVV10's energies, in HSE06's gap of 6.5 eV, has (+1/0) at 6.12 eV. That puts (+1/0) 0.39 eV below HSE06's conduction-band bottom.", "At a charge of +1, it has 7 O at 2.49 to 3.88 Å and 8 H at 2.84 to 3.20 Å, where Cs had 11 O at 3.05 to 3.71 Å and 18 H at 3.14 to 3.71 Å (of which 4 O are now 3.80 to 4.43 Å away and 10 H are now 3.66 to 4.32 Å away), and lies 0.8 Å off the site, and 2 O atoms have moved 0.6 to 0.8 Å towards the defect's site. At a charge of 0, with one unpaired electron and 45% of the atoms' spin on one Sr, it has 5 O at 2.47 to 3.43 Å and 8 H at 2.77 to 3.71 Å, where Cs had 11 O at 3.05 to 3.71 Å and 18 H at 3.14 to 3.71 Å (of which 6 O are now 4.10 to 4.43 Å away and 10 H are now 3.85 to 4.42 Å away), and lies 1.0 Å off the site. At a charge of −1, it has 4 O at 2.47 to 3.46 Å and 7 H at 2.87 to 3.80 Å, where Cs had 11 O at 3.05 to 3.71 Å and 18 H at 3.14 to 3.71 Å (of which 7 O are now 3.84 to 4.37 Å away and 11 H are now 3.73 to 4.26 Å away), and lies 0.8 Å off the site.", "At a charge of +1, DD-RSH-CAM leaves a force of 0.9 eV/Å, net of any in the perfect cell, on an atom, so that state might gain up to some tenths of an eV by relaxing.", "At a charge of −1 the extra electrons spread widely from each of the search's usual starting structures that settled in PBEsol, whose conduction band lies too low. So four distorted starting structures were relaxed again at a k-point where that band lies 0.77 eV higher. The lowest structure that kept those electrons localised was relaxed in r²SCAN+rVV10 at the usual k-point, and kept them there too.", "The remaining notes are on the crystal's structure and ground state.", "Its volume ends 6% smaller than in the measured structure from which it began. The calculation leaves out thermal and zero-point expansion."]}, "run_times": {"this_property": ["Our DFT code, r²SCAN DFPT permittivity and Born charges with their ground state (48 atoms, 24 k-points, further k-points of its own for the field's response): 58 s on 16 vCPUs (Intel Xeon).", "Our DFT code, RPA@r²SCAN dielectric matrix at one q-point with its ground state (48 atoms, 2 k-points, 2,036 empty bands, 150 eV screening cutoff): 73 s on 16 vCPUs (AMD EPYC).", "Our DFT code, DD-RSH-CAM single point (48 atoms, 12 k-points): 74 s on 16 vCPUs (AMD EPYC).", "Our DFT code, DD-RSH-CAM's screened stand-in single point with band energies (48 atoms, 12 k-points, bands at 2 k-points): 1.7 min on 16 vCPUs (AMD EPYC).", "Our DFT code, r²SCAN single point, 2 runs (48 atoms): 7 s (24 k-points) and 13 s (80 k-points) on 16 vCPUs (AMD EPYC).", "Our DFT code, r²SCAN single point with band energies, 2 runs (48 atoms, 24 k-points): 8 s (bands at 21 k-points) and 16 s (bands at 72 k-points) on 16 vCPUs (AMD EPYC).", "Our DFT code, HSE06 single point with band energies (48 atoms, 12 k-points, bands at 2 k-points): 1.9 min on 16 vCPUs (AMD EPYC).", "Our DFT code, r²SCAN single point with band energies (48 atoms, 48 k-points, bands at 4 k-points): 9 s on 16 vCPUs (AMD EPYC).", "Our DFT code, r²SCAN DFPT Γ-point phonons, permittivity and Born charges with their ground state (48 atoms, 24 k-points, further k-points of its own for the field's response): 74 s on 16 vCPUs (AMD EPYC).", "pydefect, finite-size charge corrections, 13 runs: 2 to 3 s each on 4 vCPUs, summing to 34 s.", "Its runs, timed or not, include those on the perfect crystal, and the semilocal search for the defect's structures."]}}